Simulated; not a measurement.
{"formula": "Ba2ThTcO6", "space_group": "Fm-3m", "property": "orbital make-up of the electronic states", "method": {"name": "r²SCAN, with Löwdin's projections of the states", "program": "our DFT code", "known_error": "In our tests on 61 crystals, our DFT code and VASP agreed within 0.05 eV on a centre and 1 point on a share nine times in ten, but another choice of orbitals often changes a share by 10 to 60% of itself, and typically moves a centre by 0.1 eV, or by 0.3 for an early metal's d and 0.7 for a metal's p."}, "notes": ["Our DFT code projects the states on free atoms' orbitals, made orthogonal by Löwdin's method, and our own script averages over energy, so counts and shares are approximate.", "A shell's centre is the mean energy of the middle 80% of its filled states, over all its element's atoms, and its marks are the means around their 10% and 90% points. Its count includes its share of the bonds, so a formally empty shell has one too.", "What a shell has below the lowest energy that is counted, as in the 2s bands of N, O and F, is left out, so its count can be short.", "Energies are from the valence-band top, and states are counted down to −12 eV, or −17 for Ba 5p. A shell may have gaps between its marks, so its centre is a mean and needn't be a level. Weight in a distant band can pull a mark far out, and the centre too.", "The shares of the highest filled and the lowest empty state are means over any states that are degenerate with them. Those within 0.3 eV can differ, since a flatter band nearby can outweigh that state.", "In reality the 5f states of Th are much changed by spin–orbit coupling and by correlation, which are left out, so their figures are only a rough guide.", "The rest of the states lies in shells that aren't named, such as most elements' outer s, or in no orbital, as between the atoms. Most metals' empty p shells aren't projected on, so their neighbours' counts and shares take in part of that weight.", "The empty d shell of Ba is projected on for the shares, and not for the counts.", "The d shells of Ba and Th are wide enough to take in part of the neighbours' states, so their weight in the filled states can be too high.", "The f shell of Th is empty in the free atom, so its count is mixed in from other states, and its weight in the filled states depends much on the projection.", "These states are calculated without spin–orbit coupling, which would split Ba 5p, Th 5f and Th 6d.", "The remaining notes are on the crystal's structure and ground state.", "r²SCAN can choose the wrong magnetic order, or give one to a crystal that really has none."], "caution": "The crystal's structure or ground state is in some doubt; see the notes after the results.", "structure": {"cell": {"a": 8.585}, "sites": [["Ba", "8c", 0.25, 0.25, 0.25], ["Th", "4a", 0, 0, 0], ["Tc", "4b", 0.5, 0.5, 0.5], ["O", "24e", 0.265, 0, 0]], "relaxed_in": "r²SCAN", "starting_structure": "a calculated one from the Alexandria database"}, "values": {"filled_shells": {"Ba 5p": {"electrons_per_atom": 5.9, "centre_eV": -12.82, "lower_mark_eV": -13.0, "upper_mark_eV": -12.5}, "Th 6d": {"electrons_per_atom": 1.6, "centre_eV": -4.14, "lower_mark_eV": -5.7, "upper_mark_eV": -2.1}, "Th 5f": {"electrons_per_atom": 0.8, "centre_eV": -3.17, "lower_mark_eV": -4.7, "upper_mark_eV": -1.6}, "Tc 4d": {"electrons_per_atom": 4.7, "centre_eV": -3.41, "lower_mark_eV": -5.7, "upper_mark_eV": -0.4}, "O 2p": {"electrons_per_atom": 4.9, "centre_eV": -3.47, "lower_mark_eV": -5.4, "upper_mark_eV": -2.0}}, "shares_within_0.3_eV_of_the_valence_band_top_percent": {"Tc 4d": 57, "O 2p": 37, "Ba 5d": 3, "Th 5f": 1, "the rest": 2}, "shares_within_0.3_eV_of_the_conduction_band_bottom_percent": {"Tc 4d": 71, "Th 6d": 14, "Ba 5d": 6, "O 2p": 6, "Th 5f": 1, "the rest": 2}, "shares_of_the_highest_filled_state_percent": {"Tc 4d": 57, "O 2p": 40, "Ba 5d": 2, "the rest": 1}, "shares_of_the_lowest_empty_state_percent": {"Tc 4d": 71, "Th 6d": 18, "Ba 5d": 6, "O 2p": 3, "the rest": 1}}, "ground_state": {"method": "r²SCAN", "program": "our DFT code", "energy_above_hull_meV_per_atom": 55, "magnetic_order": "antiferromagnetic"}, "notes_on_the_results": {"notes": ["The highest energy at which Ba 5p holds most of the states is −12.65 eV, and the next band begins 6.40 eV above that.", "The remaining notes are on the crystal's structure and ground state.", "Without a U, the gap in r²SCAN of a compound with moments on an open d shell can be several times too narrow."]}, "run_times": {"this_property": ["Our DFT code, r²SCAN single point with density of states, 2 runs (20 atoms, 48 k-points, 567-point k-mesh for the density of states, spin-polarised): 48 to 77 s each on 16 vCPUs (Intel Xeon).", "Of these, the runs added for the analysis of the shells (methods run: r²SCAN) used 13 vCPU-minutes.", "Of these, the runs added for the analysis of the band edges (methods run: r²SCAN) used 21 vCPU-minutes.", "A calculation may also rest on runs that weren't added for it."]}}